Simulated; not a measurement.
{"formula": "C6H10Ba2O12S2", "space_group": "P2_1/m", "property": "orbital make-up of the electronic states", "method": {"name": "r²SCAN+rVV10, with Löwdin's projections of the states", "program": "our DFT code", "known_error": "In our tests on 61 crystals, our DFT code and VASP agreed within 0.05 eV on a centre and 1 point on a share nine times in ten, but another choice of orbitals often changes a share by 10 to 60% of itself, and typically moves a centre by 0.1 eV, or by 0.3 for an early metal's d and 0.7 for a metal's p."}, "notes": ["Our DFT code projects the states on free atoms' orbitals, made orthogonal by Löwdin's method, and our own script averages over energy, so counts and shares are approximate.", "A shell's centre is the mean energy of the middle 80% of its filled states, over all its element's atoms, and its marks are the means around their 10% and 90% points. Its count includes its share of the bonds, so a formally empty shell has one too.", "Energies are from the valence-band top, and states are counted down to −12 eV, or −17 for Ba 5p. A shell may have gaps between its marks, so its centre is a mean and needn't be a level. Weight in a distant band can pull a mark far out, and the centre too.", "The shares of the highest filled and the lowest empty state are means over any states that are degenerate with them. Those within 0.3 eV can differ, since a flatter band nearby can outweigh that state.", "The rest of the states lies in shells that aren't named, such as most elements' outer s, or in no orbital, as between the atoms. Most metals' empty p shells aren't projected on, so their neighbours' counts and shares take in part of that weight.", "The empty d shell of Ba is projected on for the shares, and not for the counts.", "The d shell of Ba is wide enough to take in part of the neighbours' states, so its weight in the filled states can be too high.", "These states are calculated without spin–orbit coupling, which would split Ba 5p.", "The remaining notes are on the crystal's structure and ground state.", "The gap in r²SCAN+rVV10 is typically 20 to 30% too narrow, by our tests."], "caution": "Some of these results are doubtful; see the notes after them.", "structure": {"cell": {"a": 5.591, "b": 16.729, "c": 7.71, "beta": 93.78}, "sites": [["Ba", "4f", 0.1677, 0.0304, 0.2837], ["H", "2e", 0.4884, 0.25, 0.8556], ["H", "2e", 0.7731, 0.25, 0.4448], ["H", "4f", 0.1698, 0.6414, 0.9647], ["H", "4f", 0.2585, 0.6647, 0.789], ["H", "4f", 0.3486, 0.627, 0.5561], ["H", "4f", 0.4246, 0.1804, 0.4517], ["C", "2e", 0.3291, 0.25, 0.7675], ["C", "2e", 0.9245, 0.25, 0.5389], ["C", "4f", 0.0161, 0.176, 0.5965], ["C", "4f", 0.2277, 0.1776, 0.7118], ["O", "4f", 0.1136, 0.6515, 0.8454], ["O", "4f", 0.0843, 0.6087, 0.4563], ["O", "4f", 0.1702, 0.0607, 0.9249], ["O", "4f", 0.3404, 0.0278, 0.6551], ["O", "4f", 0.4192, 0.6007, 0.1258], ["O", "4f", 0.4964, 0.6453, 0.6261], ["S", "4f", 0.3388, 0.0871, 0.7975]], "relaxed_in": "r²SCAN+rVV10", "starting_structure": "a measured one from the Crystallography Open Database"}, "values": {"filled_shells": {"Ba 5p": {"electrons_per_atom": 6.0, "centre_eV": -11.03, "lower_mark_eV": -11.4, "upper_mark_eV": -9.3}, "H 1s": {"electrons_per_atom": 0.4, "centre_eV": -7.02, "lower_mark_eV": -9.1, "upper_mark_eV": -4.2}, "C 2p": {"electrons_per_atom": 2.7, "centre_eV": -5.0, "lower_mark_eV": -10.1, "upper_mark_eV": -0.3}, "O 2p": {"electrons_per_atom": 5.0, "centre_eV": -3.96, "lower_mark_eV": -7.8, "upper_mark_eV": -1.5}, "S 3p": {"electrons_per_atom": 1.4, "centre_eV": -7.34, "lower_mark_eV": -10.6, "upper_mark_eV": -5.2}}, "shares_within_0.3_eV_of_the_valence_band_top_percent": {"C 2p": 60, "O 2p": 37, "Ba 5d": 1, "the rest": 2}, "shares_within_0.3_eV_of_the_conduction_band_bottom_percent": {"C 2p": 80, "O 2p": 6, "S 3p": 2, "Ba 5d": 2, "H 1s": 1, "the rest": 8}, "shares_of_the_highest_filled_state_percent": {"C 2p": 59, "O 2p": 39, "Ba 5d": 1, "the rest": 2}, "shares_of_the_lowest_empty_state_percent": {"C 2p": 81, "O 2p": 6, "Ba 5d": 2, "S 3p": 2, "the rest": 9}}, "ground_state": {"method": "r²SCAN+rVV10", "program": "our DFT code", "energy_above_hull_meV_per_atom": 148, "magnetic_order": "none"}, "notes_on_the_results": {"notes": ["What a shell has below the lowest energy that is counted, as in the 2s bands of N, O and F, is left out, so its count can be short. That limit may run through a band here, so the marks and centres of C 2p and S 3p may depend on it.", "The highest energy at which Ba 5p holds most of the states is −10.81 eV, with no empty range between that and the next filled states.", "The remaining notes are on the crystal's structure and ground state.", "The crystal's relaxation moved far from the starting structure."]}, "run_times": {"this_property": ["Our DFT code, r²SCAN+rVV10 single point with density of states, 2 runs (64 atoms, 60 k-points, 320-point k-mesh for the density of states): 3.5 to 3.6 min each on 16 vCPUs (AMD EPYC).", "Of these, the runs added for the analysis of the shells (methods run: r²SCAN+rVV10) used 58 vCPU-minutes.", "Of these, the runs added for the analysis of the band edges (methods run: r²SCAN+rVV10) used 56 vCPU-minutes.", "A calculation may also rest on runs that weren't added for it."]}}